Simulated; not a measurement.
{"formula": "Pt7Sn3", "space_group": "C2/m", "property": "Bader charges", "method": {"name": "r²SCAN, with Bader's analysis of the density", "program": "our DFT code", "known_error": "In our tests on over 100 crystals, our DFT code's and VASP's mean charges of an element differed by 0.01 e in the median, and by about 0.3 e at most, in perchlorates, where our DFT code's match a calculation with all the electrons."}, "notes": ["Sites are numbered by element in the order of the structure's list, and are given only where an element's atoms differ by 0.05 e or more.", "A Bader charge is not an oxidation state: in a salt it's usually smaller, and in an alloy it also counts how the atoms share the space.", "Our own script averages the atoms' charges, and gives any maximum of the density on a bond between two like atoms of a non-metal or metalloid to those atoms.", "Electrons between the atoms, as in an electride, count as an atom's unless the density has a maximum there.", "The values leave out spin–orbit coupling."], "values": {"mean_charges_e": {"Pt": -0.49, "Sn": 1.14}, "charges_of_unlike_sites_e": {"Pt1": -0.39, "Pt2": -0.59, "Pt3": -0.44, "Pt4": -0.5, "Sn1": 1.2, "Sn2": 1.12}, "mean_basin_volumes_Å3": {"Pt": 18.1, "Sn": 14.2}}, "structure": {"cell": {"a": 15.632, "b": 3.942, "c": 5.58, "beta": 99.9}, "sites": [["Pt", "2a", 0, 0, 0], ["Pt", "4i", 0.2077, 0, 0.6487], ["Pt", "4i", 0.4055, 0, 0.207], ["Pt", "4i", 0.4037, 0, 0.7017], ["Sn", "2c", 0, 0, 0.5], ["Sn", "4i", 0.1879, 0, 0.1281]], "relaxed_in": "r²SCAN", "starting_structure": "a calculated one from the Alexandria database"}, "ground_state": {"method": "r²SCAN", "program": "our DFT code", "energy_above_hull_meV_per_atom": 78, "magnetic_order": "none"}, "run_times": {"this_property": ["Our DFT code, r²SCAN single point with Bader charges (10 atoms, 675 k-points): 35 s on 16 vCPUs (Intel Xeon)."]}}